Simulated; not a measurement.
{"series": "Ions by the loss of Me from MMe3(NHMe), in the gas", "what_changes": "the central atom, M", "about": "These values are gathered from the members' own records, and the series may have further members that aren't given here. A pair of members is compared in the methods that have both. The methods disagree on it if two put it in opposite orders, each by more than any stated margin, and it's otherwise too close to tell if one is within that margin. Signs are counted likewise. A percentage is null where the mean size is within the margin. Agreement between methods doesn't show that they're right.", "quantities": [{"quantity": "the threshold at 0 K of dissociative attachment, with the electron on what is lost, in eV", "methods_and_checks": ["A threshold is the least energy that an electron has to bring for the parts at rest, with no barrier or resonance calculated, and a negative one means that the step gives out energy. Single points in PySCF, in a triple-zeta basis with diffuse functions (quadruple zeta for CCSD(T)), on ωB97X-D3(BJ) structures, with a shared spin–orbit shift and, unless the value is vertical, zero-point energy. A member may never have been made. Each ion has the lowest form that any start reached. Other isomers weren't searched for, and may lie lower. Thresholds of attachment aren't checked against measurements."], "members": [{"member": "e⁻ + SiMe3(NHMe) → SiMe2(NHMe) + CH3⁻", "ωB97M-V": 3.91, "PBE0-D3(BJ)": 3.79, "r²SCAN-D4": 3.67, "B2GP-PLYP-D3(BJ)": 3.84, "CCSD(T)": 3.83}, {"member": "e⁻ + GeMe3(NHMe) → GeMe2(NHMe) + CH3⁻", "ωB97M-V": 3.26, "PBE0-D3(BJ)": 3.27, "r²SCAN-D4": 3.12, "B2GP-PLYP-D3(BJ)": 3.31, "CCSD(T)": 3.3}, {"member": "e⁻ + SnMe3(NHMe) → SnMe2(NHMe) + CH3⁻", "ωB97M-V": 2.8, "PBE0-D3(BJ)": 2.8, "r²SCAN-D4": 2.62, "B2GP-PLYP-D3(BJ)": 2.82, "CCSD(T)": 2.82}], "agreement": {"margin": 0.05, "all methods": {"on_each_member's_sign": {"agree": 3, "disagree": 0}, "on_each_pair's_order": {"agree": 3, "disagree": 0}}, "PBE0-D3(BJ) against ωB97M-V": {"on_each_member's_sign": {"agree": 3, "disagree": 0}, "on_each_pair's_order": {"agree": 3, "disagree": 0}, "mean_difference": -0.0367, "mean_absolute_difference_as_percent_of_the_mean_size": 1.3, "mean_absolute_difference_in_changes_between_members_as_percent_of_their_mean_size": 11.7}, "r²SCAN-D4 against ωB97M-V": {"on_each_member's_sign": {"agree": 3, "disagree": 0}, "on_each_pair's_order": {"agree": 3, "disagree": 0}, "mean_difference": -0.187, "mean_absolute_difference_as_percent_of_the_mean_size": 5.6, "mean_absolute_difference_in_changes_between_members_as_percent_of_their_mean_size": 9.0}, "B2GP-PLYP-D3(BJ) against ωB97M-V": {"on_each_member's_sign": {"agree": 3, "disagree": 0}, "on_each_pair's_order": {"agree": 3, "disagree": 0}, "mean_difference": 0.0, "mean_absolute_difference_as_percent_of_the_mean_size": 1.4, "mean_absolute_difference_in_changes_between_members_as_percent_of_their_mean_size": 10.8}, "CCSD(T) against ωB97M-V": {"on_each_member's_sign": {"agree": 3, "disagree": 0}, "on_each_pair's_order": {"agree": 3, "disagree": 0}, "mean_difference": -0.00667, "mean_absolute_difference_as_percent_of_the_mean_size": 1.4, "mean_absolute_difference_in_changes_between_members_as_percent_of_their_mean_size": 10.8}}}, {"quantity": "the threshold at 0 K of dissociative ionisation, in eV", "methods_and_checks": ["A threshold is the least energy that an electron has to bring for the parts at rest, with no barrier or resonance calculated, and a negative one means that the step gives out energy. Single points in PySCF, in a triple-zeta basis with diffuse functions (quadruple zeta for CCSD(T)), on ωB97X-D3(BJ) structures, with a shared spin–orbit shift and, unless the value is vertical, zero-point energy. A member may never have been made. Each ion has the lowest form that any start reached. Other isomers weren't searched for, and may lie lower. The check that follows covers only the members that are marked as within it. On 16 measured thresholds of dissociative ionisation (of halomethanes, three hydrides and three carbonyls), ωB97M-V is off by a mean of 0.25 eV (2.1%), which passes the limit of 3% that was set beforehand, as do its trends."], "members": [{"member": "e⁻ + SiMe3(NHMe) → SiMe2(NHMe)⁺ + CH3 + 2 e⁻", "ωB97M-V": 9.35, "PBE0-D3(BJ)": 9.29, "r²SCAN-D4": 9.16, "B2GP-PLYP-D3(BJ)": 9.25, "CCSD(T)": 9.41}, {"member": "e⁻ + GeMe3(NHMe) → GeMe2(NHMe)⁺ + CH3 + 2 e⁻", "ωB97M-V": 9.07, "PBE0-D3(BJ)": 8.98, "r²SCAN-D4": 8.86, "B2GP-PLYP-D3(BJ)": 8.98, "CCSD(T)": 9.12}, {"member": "e⁻ + SnMe3(NHMe) → SnMe2(NHMe)⁺ + CH3 + 2 e⁻", "ωB97M-V": 8.92, "PBE0-D3(BJ)": 8.78, "r²SCAN-D4": 8.65, "B2GP-PLYP-D3(BJ)": 8.78, "CCSD(T)": 8.92}], "agreement": {"margin": 0.05, "all methods": {"on_each_member's_sign": {"agree": 3, "disagree": 0}, "on_each_pair's_order": {"agree": 3, "disagree": 0}}, "PBE0-D3(BJ) against ωB97M-V": {"on_each_member's_sign": {"agree": 3, "disagree": 0}, "on_each_pair's_order": {"agree": 3, "disagree": 0}, "mean_difference": -0.0967, "mean_absolute_difference_as_percent_of_the_mean_size": 1.1, "mean_absolute_difference_in_changes_between_members_as_percent_of_their_mean_size": 18.6}, "r²SCAN-D4 against ωB97M-V": {"on_each_member's_sign": {"agree": 3, "disagree": 0}, "on_each_pair's_order": {"agree": 3, "disagree": 0}, "mean_difference": -0.223, "mean_absolute_difference_as_percent_of_the_mean_size": 2.5, "mean_absolute_difference_in_changes_between_members_as_percent_of_their_mean_size": 18.6}, "B2GP-PLYP-D3(BJ) against ωB97M-V": {"on_each_member's_sign": {"agree": 3, "disagree": 0}, "on_each_pair's_order": {"agree": 3, "disagree": 0}, "mean_difference": -0.11, "mean_absolute_difference_as_percent_of_the_mean_size": 1.2, "mean_absolute_difference_in_changes_between_members_as_percent_of_their_mean_size": 11.6}, "CCSD(T) against ωB97M-V": {"on_each_member's_sign": {"agree": 3, "disagree": 0}, "on_each_pair's_order": {"agree": 3, "disagree": 0}, "mean_difference": 0.0367, "mean_absolute_difference_as_percent_of_the_mean_size": 0.4, "mean_absolute_difference_in_changes_between_members_as_percent_of_their_mean_size": 14.0}}}, {"quantity": "the threshold at 0 K of dissociative attachment, with the electron on what remains, in eV", "methods_and_checks": ["A threshold is the least energy that an electron has to bring for the parts at rest, with no barrier or resonance calculated, and a negative one means that the step gives out energy. Single points in PySCF, in a triple-zeta basis with diffuse functions (quadruple zeta for CCSD(T)), on ωB97X-D3(BJ) structures, with a shared spin–orbit shift and, unless the value is vertical, zero-point energy. A member may never have been made. Each ion has the lowest form that any start reached. Other isomers weren't searched for, and may lie lower. Thresholds of attachment aren't checked against measurements."], "members": [{"member": "e⁻ + SiMe3(NHMe) → SiMe2(NHMe)⁻ + CH3", "ωB97M-V": 3.13, "PBE0-D3(BJ)": 3.11, "r²SCAN-D4": 2.97, "B2GP-PLYP-D3(BJ)": 3.12, "CCSD(T)": 3.06}, {"member": "e⁻ + GeMe3(NHMe) → GeMe2(NHMe)⁻ + CH3", "ωB97M-V": 2.04, "PBE0-D3(BJ)": 2.07, "r²SCAN-D4": 1.85, "B2GP-PLYP-D3(BJ)": 2.07, "CCSD(T)": 2.05}, {"member": "e⁻ + SnMe3(NHMe) → SnMe2(NHMe)⁻ + CH3", "ωB97M-V": 1.21, "PBE0-D3(BJ)": 1.2, "r²SCAN-D4": 0.96, "B2GP-PLYP-D3(BJ)": 1.15, "CCSD(T)": 1.16}], "agreement": {"margin": 0.05, "all methods": {"on_each_member's_sign": {"agree": 3, "disagree": 0}, "on_each_pair's_order": {"agree": 3, "disagree": 0}}, "PBE0-D3(BJ) against ωB97M-V": {"on_each_member's_sign": {"agree": 3, "disagree": 0}, "on_each_pair's_order": {"agree": 3, "disagree": 0}, "mean_difference": 0.0, "mean_absolute_difference_as_percent_of_the_mean_size": 0.9, "mean_absolute_difference_in_changes_between_members_as_percent_of_their_mean_size": 2.6}, "r²SCAN-D4 against ωB97M-V": {"on_each_member's_sign": {"agree": 3, "disagree": 0}, "on_each_pair's_order": {"agree": 3, "disagree": 0}, "mean_difference": -0.2, "mean_absolute_difference_as_percent_of_the_mean_size": 9.4, "mean_absolute_difference_in_changes_between_members_as_percent_of_their_mean_size": 4.7}, "B2GP-PLYP-D3(BJ) against ωB97M-V": {"on_each_member's_sign": {"agree": 3, "disagree": 0}, "on_each_pair's_order": {"agree": 3, "disagree": 0}, "mean_difference": -0.0133, "mean_absolute_difference_as_percent_of_the_mean_size": 1.6, "mean_absolute_difference_in_changes_between_members_as_percent_of_their_mean_size": 4.7}, "CCSD(T) against ωB97M-V": {"on_each_member's_sign": {"agree": 3, "disagree": 0}, "on_each_pair's_order": {"agree": 3, "disagree": 0}, "mean_difference": -0.0367, "mean_absolute_difference_as_percent_of_the_mean_size": 2.0, "mean_absolute_difference_in_changes_between_members_as_percent_of_their_mean_size": 4.2}}}]}